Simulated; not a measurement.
{"property": "migration barrier, by several methods", "host": "HfO2", "host_structure": "polar orthorhombic", "defect": "interstitial Sn", "charge": 0, "unpaired_electrons": 0, "definition": "The highest point of the lowest path that was found on which the guest can travel without end in at least one direction, counted from the defect's lowest form (a form is a relaxed local minimum), at a fixed charge and spin. As for diffusion in equilibrium, the path needn't pass through that form, though a guest that starts there has to get out of it first. The guest may take a host atom's site while that atom stays beside it (within 3.3 Å for the lowest form, unless the path has a lower one, and about 4.7 Å on the way, or 0.3 Å more in the larger cell). It leaves out the energy to form the defect, and any trapping at others. That path is r²SCAN's, for travel along [1 0 0]. A rough first look in r²SCAN tried the charges +4, +2 and 0. This one was taken as the lowest of those over part of the gap. It needn't be the stable one at a given Fermi level.", "in_every_method": "The structures are r²SCAN's, in fixed supercells on the host's r²SCAN lattice, and the other methods' values are at those. A method shares the doubts of those that it builds on. There is no zero-point, thermal or spin–orbit term, and the two functionals have no added dispersion term. The values are for supercells with no spin polarisation, and a state with opposite moments on two parts of the defect can be lower.", "check_against_measurements": "The only measured barriers of interstitials in oxides were of H, Li and He in TiO₂, SnO₂ and In₂O₃. The methods agreed far better with each other than with those. The search can miss a lower form or path, which no later method would mend, and a measured barrier can include trapping or be along a harder direction.", "methods": [{"method": "r²SCAN", "program": "dft", "how": "Plane-wave PAW DFT, on the host's r²SCAN lattice, with the supercell fixed and all atoms free. Forms were relaxed from many starts and joined by climbing-image elastic bands, in r²SCAN at 420 eV, in 96 sites with one mean-value k-point. The search then went on from its low forms and hops in 288 sites with the Γ point. In all it took 225 relaxations and 239 bands in r²SCAN. r²SCAN's barrier is from single points on the deciding structures, at 520 eV with one mean-value k-point. Those runs were made earlier, and aren't among the times below.", "known_error": "It missed 5 measured barriers in oxides by 0.42 eV on average (at worst 1.16 too low).", "barrier_eV": 1.44}, {"method": "HSE06", "program": "dft", "how": "r²SCAN's value, plus the change from r²SCAN to HSE06 in self-consistent single points, in 96 sites at 520 eV with one mean-value k-point.", "known_error": "It missed 5 measured barriers in oxides by 0.44 eV on average (at worst 1.17 too low).", "barrier_eV": 1.54}, {"method": "RPA+ on r²SCAN's orbitals", "program": "dft", "how": "r²SCAN's value, plus the change from r²SCAN to exact exchange with random-phase correlation and a local short-range correction, evaluated once on r²SCAN's orbitals. That is for the whole cell of 96 sites at 500 eV, without the cores' correlation, at the one k-point (½, ½, 0).", "known_error": "It missed 5 measured barriers in oxides by 0.47 eV on average (at worst 1.16 too low). Another k-point moved its change by up to 0.24 eV in a test with a small gap, and by 0.03 or less in four others.", "barrier_eV": 1.46, "each_run_with_its_scf": ["56.5 minutes on 60 vCPUs, with 39 GiB", "68.8 minutes on 60 vCPUs, with 39 GiB"]}, {"method": "RPA+ on HSE06's orbitals", "program": "dft", "how": "HSE06's value, plus the change from HSE06 to exact exchange with random-phase correlation and a local short-range correction, evaluated once on HSE06's orbitals. That is for the whole cell of 96 sites at 500 eV, without the cores' correlation, at the one k-point (½, ½, 0).", "known_error": "It missed 5 measured barriers in oxides by 0.47 eV on average (at worst 1.16 too low). Other k-points moved its change by up to 0.05 eV in five hops in Si and Ge.", "barrier_eV": 1.48, "each_run_with_its_scf": ["77.5 minutes on 60 vCPUs, with 61 GiB", "82.1 minutes on 60 vCPUs, with 61 GiB"]}, {"method": "CCSD(T) embedded in RPA+", "program": "dft", "how": "The value in RPA+ on HSE06's orbitals, plus the change when coupled cluster with singles, doubles and perturbative triples replaces it for a region around the defect, in the same cell and at the same k-point. It keeps about 8 to 11 virtual natural orbitals for each occupied one, with an MP2 correction for more. The rest of the crystal stays in RPA+.", "known_error": "It missed 5 measured barriers in oxides by 0.46 eV on average (at worst 1.13 too low). A larger region or more virtual orbitals moved it by up to 0.03 eV in five simple closed-shell hops.", "why_null": "It wasn't run, since a region of whole shells, with all the nearest neighbours of the atoms that change, would have over about 48 occupied orbitals, the limit that was set for these machines' memory.", "barrier_eV": null}], "structures": {"about": "r²SCAN's places in the smaller cell, in Å, of the atoms near the change, at the minimum and then at the saddle, where like atoms are paired by nearness. The saddle needn't lie beside the minimum, so the arrows needn't show a single hop, and an atom's periodic image may be nearer to the guest than the place that is shown.", "unit_cell_ang": [[5.246, 0.0, 0.0], [0.0, 5.03, 0.0], [0.0, 0.0, 5.059]], "supercell_ang": [[10.493, 0.0, 0.0], [5.246, 10.061, 0.0], [5.246, 0.0, 10.118]], "atoms": ["Sn 0.00 0.00 0.00 → 1.09 -1.01 0.88", "O -0.65 -1.33 -1.52 → -0.79 -0.73 -0.97", "Hf 2.62 -0.17 -0.01 → 1.09 0.34 -1.19", "O 2.56 1.30 1.27 → 2.53 1.18 1.08", "O 1.96 -1.90 -0.73 → 2.16 -1.45 -1.03", "O -0.18 1.59 -1.45 → -0.15 1.88 -1.55", "O 2.84 1.25 -1.42 → 2.80 1.35 -1.55", "O 0.63 -0.62 2.48 → 0.66 -0.58 2.84", "Hf -1.59 -2.47 -0.05 → -1.53 -2.45 -0.07", "O 3.16 -1.37 1.61 → 3.12 -1.45 1.72", "Hf -1.25 0.21 -2.83 → -1.40 0.25 -2.75", "O 4.44 -0.88 -0.83 → 4.59 -0.79 -0.81", "O 0.57 -0.74 -3.50 → 0.62 -0.64 -3.12", "O -0.23 1.84 1.31 → -0.20 1.55 1.18", "Hf 1.25 -2.41 -2.60 → 1.46 -2.55 -2.65", "O 0.09 -3.66 -1.37 → 0.06 -3.40 -1.30", "O -2.17 -1.48 -3.47 → -2.02 -1.54 -3.30", "Hf 1.41 -2.46 2.50 → 1.41 -2.69 2.76", "O -3.34 -1.53 -0.75 → -3.31 -1.51 -0.75", "O -2.62 1.07 -1.40 → -2.64 1.19 -1.39", "Hf -1.24 0.23 2.49 → -1.27 0.31 2.52", "Hf 1.40 2.51 -2.60 → 1.47 2.69 -2.77", "Hf 3.79 -2.81 -0.19 → 3.77 -2.52 -0.11", "O -0.10 -3.35 1.17 → -0.30 -3.64 1.22", "Hf 4.13 0.28 2.55 → 4.04 0.27 2.39", "Hf -1.60 2.56 -0.12 → -1.56 2.55 -0.09", "Hf 3.76 2.68 -0.04 → 3.72 2.56 -0.13", "O -2.08 -1.57 1.89 → -1.97 -1.45 1.79", "Hf 4.12 0.19 -2.80 → 4.14 0.17 -2.73", "O -2.58 -3.87 -1.36 → -2.56 -3.84 -1.33", "O -0.19 -3.46 -3.86 → -0.11 -3.42 -3.86", "O 2.48 1.18 -3.90 → 2.47 1.21 -3.95", "O 2.54 -3.84 1.18 → 2.50 -3.90 1.23", "O 5.10 1.59 1.16 → 5.11 1.61 1.14"]}, "run_times": ["r²SCAN single point, in the DFT code, 2 runs (97 atoms): 19 s each on 16 vCPUs (AMD EPYC).", "HSE06 single point, in the DFT code, 2 runs (97 atoms): 100 to 123 s each on 16 vCPUs (AMD EPYC).", "RPA+ single point on r²SCAN's orbitals, in the DFT code, 2 runs (97 atoms): 3,390 to 4,131 s each on 60 vCPUs (Intel Xeon).", "RPA+ single point on HSE06's orbitals, in the DFT code, 2 runs (97 atoms): 4,649 to 4,925 s each on 60 vCPUs (Intel Xeon)."]}